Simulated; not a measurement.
{"formula": "Sc4NiPdCu2", "space_group": "R-3m", "property": "Bader charges", "method": {"name": "r²SCAN, with Bader's analysis of the density", "program": "our DFT code", "known_error": "In our tests on over 100 crystals, our DFT code's and VASP's mean charges of an element differed by 0.01 e in the median, and by about 0.3 e at most, in perchlorates, where our DFT code's match a calculation with all the electrons."}, "notes": ["A Bader charge is not an oxidation state: in a salt it's usually smaller, and in an alloy it also counts how the atoms share the space.", "Our own script averages the atoms' charges, and gives any maximum of the density on a bond between two like atoms of a non-metal or metalloid to those atoms.", "Electrons between the atoms, as in an electride, count as an atom's unless the density has a maximum there."], "values": {"mean_charges_e": {"Sc": 1.52, "Ni": -1.7, "Pd": -1.81, "Cu": -1.28}, "mean_basin_volumes_Å3": {"Sc": 11.2, "Ni": 22.5, "Pd": 25.8, "Cu": 20.7}}, "structure": {"cell": {"a": 4.566, "c": 22.356}, "sites": [["Sc", "6c", 0, 0, 0.122], ["Sc", "6c", 0, 0, 0.3723], ["Ni", "3a", 0, 0, 0], ["Pd", "3b", 0, 0, 0.5], ["Cu", "6c", 0, 0, 0.2496]], "relaxed_in": "r²SCAN", "starting_structure": "a calculated one from the Alexandria database"}, "ground_state": {"method": "r²SCAN", "program": "our DFT code", "energy_above_hull_meV_per_atom": 4, "magnetic_order": "none"}, "run_times": {"this_property": ["Our DFT code, r²SCAN single point with Bader charges (8 atoms, 864 k-points): 32 s on 4 vCPUs (AMD EPYC)."]}}